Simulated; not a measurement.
{"formula": "Er4Ni13C4", "space_group": "Cmmm", "property": "electric field gradients and quadrupole couplings", "method": {"name": "r²SCAN", "program": "our DFT code", "known_error": "In our tests on 74 crystals, 83 quadrupole couplings of various elements lay typically 10% from the measured ones, and within 25% four times in five, though small ones can be far off."}, "notes": ["The gradients are for atoms at rest. Vzz is the tensor's principal value of largest size. A coupling is the size of eQVzz/h, for the isotope's tabulated quadrupole moment Q (Stone, IAEA, INDC(NDS)-0833, 2021). A site's number counts its element's sites in the structure's order.", "In our tests on five metals of lanthanides with 4f in the core, each relaxed in both codes, our DFT code's and VASP's gradients at atoms other than the lanthanide and Pt differed by up to a quarter, and small ones and their asymmetries by more.", "Any hyperfine field from the 4f moments of Er is left out.", "The remaining notes are on the crystal's structure and ground state.", "Er is calculated as trivalent, with its 4f electrons held in the core, so their moment and levels are left out. Its PAW file is pslibrary's, regenerated with an added f projector that was set by agreement with VASP."], "caution": "Some of these results are doubtful; see the notes after them.", "values": {"sites": {"Er1": {"Vzz_1e21_V_per_m2": null}, "Er2": {"Vzz_1e21_V_per_m2": null}, "Ni1": {"Vzz_1e21_V_per_m2": -2.94, "asymmetry": 0.18, "Vzz_axis": "along a", "isotope": "61Ni", "quadrupole_coupling_size_MHz": 11.5, "highest_NQR_line_MHz": 5.78}, "Ni2": {"Vzz_1e21_V_per_m2": -1.9, "asymmetry": 0.39, "Vzz_axis": "at 90° to its shortest bond (to C)", "isotope": "61Ni", "quadrupole_coupling_size_MHz": 7.43, "highest_NQR_line_MHz": 3.81}, "Ni3": {"Vzz_1e21_V_per_m2": -3.69, "asymmetry": 0.77, "Vzz_axis": "along c", "isotope": "61Ni", "quadrupole_coupling_size_MHz": 14.4, "highest_NQR_line_MHz": 7.9}, "Ni4": {"Vzz_1e21_V_per_m2": -2.19, "asymmetry": 0.89, "Vzz_axis": "towards a neighbouring C", "isotope": "61Ni", "quadrupole_coupling_size_MHz": 8.59, "highest_NQR_line_MHz": 4.82}, "Ni5": {"Vzz_1e21_V_per_m2": -0.76, "asymmetry": 0.11, "Vzz_axis": "at 51° to its shortest bond (to C)", "isotope": "61Ni", "quadrupole_coupling_size_MHz": 2.99, "highest_NQR_line_MHz": 1.5}, "C1": {"Vzz_1e21_V_per_m2": 0.16, "asymmetry": 0.71}, "C2": {"Vzz_1e21_V_per_m2": -2.48, "asymmetry": 0.73}}}, "structure": {"cell": {"a": 11.588, "b": 11.842, "c": 3.81}, "sites": [["Er", "4g", 0.1523, 0, 0], ["Er", "4i", 0, 0.3128, 0], ["Ni", "2c", 0.5, 0, 0.5], ["Ni", "4e", 0.25, 0.25, 0], ["Ni", "4g", 0.3769, 0, 0], ["Ni", "8q", 0.1073, 0.1774, 0.5], ["Ni", "8q", 0.1825, 0.392, 0.5], ["C", "4f", 0.25, 0.25, 0.5], ["C", "4j", 0, 0.0573, 0.5]], "relaxed_in": "r²SCAN", "starting_structure": "a calculated one from the Materials Project"}, "ground_state": {"method": "r²SCAN", "program": "our DFT code", "energy_above_hull_meV_per_atom": 0, "magnetic_order_without_4f_moments": "none"}, "notes_on_the_results": {"notes": ["In 10²¹ V/m², Vzz comes out as +2.87 (asymmetry 0.41) at Er1 and +1.86 (asymmetry 0.32) at Er2. That isn't given as a value, since the 4f electrons are frozen as a round shell, which leaves out their own gradient.", "By Löwdin's projections, Ni1's d orbitals hold 8.85 electrons, and dxy + dx²−y² − (dxz + dyz)/2 − dz² is +0.11, with z along the axis of Vzz; Ni3's d orbitals hold 8.87 electrons, and dxy + dx²−y² − (dxz + dyz)/2 − dz² is +0.14, with z along the axis of Vzz; Ni4's d orbitals hold 8.81 electrons, and dxy + dx²−y² − (dxz + dyz)/2 − dz² is +0.34, with z along the axis of Vzz. These counts move charge from anions to cations, so they compare only between sites with like neighbours, and to about 0.03 electron. A positive imbalance makes Vzz more positive, but uneven p orbitals, which aren't counted, often outweigh it.", "The gradient at Ni1, Ni2, Ni3, Ni4 and Ni5 is less sure than the known error says. In our repeats of gradients over 0.3 × 10²¹ V/m² that passed our other checks, our DFT code's and VASP's sizes differed by over a quarter at 17 of 48 sites of Ni and 12 of 44 of Ir, against 4% of all others.", "At C1 and C2, a coarser mesh of k-points may change the gradient by up to a quarter, or by 0.04 × 10²¹ V/m² where it is small.", "Where the asymmetry is near 1, Vzz's sign and axis say little."]}, "run_times": {"this_property": ["Our DFT code, r²SCAN single point with electric field gradients, 2 runs (21 atoms): 40 s (324 k-points) and 65 s (704 k-points) on 16 vCPUs (AMD EPYC).", "Our DFT code, r²SCAN single point (21 atoms, 324 k-points): 53 s on 16 vCPUs (AMD EPYC).", "Together these used 42 vCPU-minutes."]}}